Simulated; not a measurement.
{"series": "Loss of X from YX as a radical, in the gas", "what_changes": "the ligand X", "about": "These values are gathered from the members' own records, and the series may have further members that aren't given here. A pair of members is compared in the methods that have both. The methods disagree on it if two put it in opposite orders, each by more than any stated margin, and it's otherwise too close to tell if one is within that margin. Signs are counted likewise. A percentage is null where the mean size is within the margin. Agreement between methods doesn't show that they're right.", "quantities": [{"quantity": "the reaction's enthalpy at 298 K, in kJ/mol", "methods_and_checks": ["Single points, in Gaussian bases, on PBE0-D3(BJ) structures, with shared vibrational and spin–orbit terms. CCSD(T) is in a triple-zeta basis, with MP2's correction to quadruple zeta. A member may never have been made. The check that follows covers only the members that are marked as within it. On 30 measured transition metals' bond enthalpies (nearly all to F, Cl or methyl, and none of them to Zr or Hf), ωB97M-V is off by a mean of 18 kJ/mol (4.8%), and passes the marks that were set beforehand."], "members": [{"member": "YF (X = F)", "note": "The DFT code warned of Y in CCSD(T) (reference not lowest), so that method's value is less sure.", "ωB97M-V": 668.2, "PBE0-D3(BJ)": 652.3, "r²SCAN-D4": 661.7, "ωB97M(2)": 675.2, "CCSD(T)": 672.5}, {"member": "YCl (X = Cl)", "note": "The DFT code warned of Y in CCSD(T) (reference not lowest), so that method's value is less sure.", "ωB97M-V": 509.4, "PBE0-D3(BJ)": 503.0, "r²SCAN-D4": 508.8, "ωB97M(2)": 512.3, "CCSD(T)": 509.7}, {"member": "YBr (X = Br)", "note": "The DFT code warned of Y in CCSD(T) (reference not lowest), so that method's value is less sure.", "ωB97M-V": 430.8, "PBE0-D3(BJ)": 435.3, "r²SCAN-D4": 442.3, "ωB97M(2)": 444.9, "CCSD(T)": 445.5}, {"member": "YI (X = I)", "note": "The DFT code warned of Y in CCSD(T) (reference not lowest), so that method's value is less sure.", "ωB97M-V": 342.3, "PBE0-D3(BJ)": 352.0, "r²SCAN-D4": 355.4, "ωB97M(2)": 359.2, "CCSD(T)": 361.0}], "agreement": {"margin": 4.0, "all methods": {"on_each_member's_sign": {"agree": 4, "disagree": 0}, "on_each_pair's_order": {"agree": 6, "disagree": 0}}, "PBE0-D3(BJ) against ωB97M-V": {"on_each_member's_sign": {"agree": 4, "disagree": 0}, "on_each_pair's_order": {"agree": 6, "disagree": 0}, "mean_difference": -2.03, "mean_absolute_difference_as_percent_of_the_mean_size": 1.9, "mean_absolute_difference_in_changes_between_members_as_percent_of_their_mean_size": 8.3}, "r²SCAN-D4 against ωB97M-V": {"on_each_member's_sign": {"agree": 4, "disagree": 0}, "on_each_pair's_order": {"agree": 6, "disagree": 0}, "mean_difference": 4.38, "mean_absolute_difference_as_percent_of_the_mean_size": 1.6, "mean_absolute_difference_in_changes_between_members_as_percent_of_their_mean_size": 6.7}, "ωB97M(2) against ωB97M-V": {"on_each_member's_sign": {"agree": 4, "disagree": 0}, "on_each_pair's_order": {"agree": 6, "disagree": 0}, "mean_difference": 10.2, "mean_absolute_difference_as_percent_of_the_mean_size": 2.1, "mean_absolute_difference_in_changes_between_members_as_percent_of_their_mean_size": 4.6}, "CCSD(T) against ωB97M-V": {"on_each_member's_sign": {"agree": 4, "disagree": 0}, "on_each_pair's_order": {"agree": 6, "disagree": 0}, "mean_difference": 9.5, "mean_absolute_difference_as_percent_of_the_mean_size": 1.9, "mean_absolute_difference_in_changes_between_members_as_percent_of_their_mean_size": 6.2}}}, {"quantity": "the length of the bond that breaks, in Å", "methods_and_checks": ["Relaxed in PBE0-D3(BJ), in the DFT code. On 33 measured gas-phase bond lengths, PBE0-D3(BJ) is off by a mean of 0.009 Å (0.5%), and passes the marks that were set beforehand."], "members": [{"member": "YF (X = F)", "PBE0-D3(BJ)": 1.92}, {"member": "YCl (X = Cl)", "PBE0-D3(BJ)": 2.382}, {"member": "YBr (X = Br)", "PBE0-D3(BJ)": 2.537}, {"member": "YI (X = I)", "PBE0-D3(BJ)": 2.771}]}]}